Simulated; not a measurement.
{"material": "amorphous Ge₃₇Sb₂₄S₃₉", "nominal_atomic_percent": {"Ge": 37.0, "S": 39.0, "Sb": 24.0}, "how_its_cells_were_made": "A learned potential (a NEP) cooled 6 melts of about 100 atoms (starting temperature 1200 K) at 0.7 K/ps, under 0.3 GPa, and another, PET-MAD, annealed them. VASP, in r²SCAN+rVV10 without spin, then relaxed each glass's atoms and volume at 0 K. The melts were cooled under a load, which was chosen to bring six trial glasses near their measured densities. So fast a quench leaves more disorder than a real glass has, and the composition may really crystallise or unmix.", "cell": "Number 3 of 6. One cell's values scatter about the glass's.", "atoms_in_the_cell": {"Ge": 37, "S": 39, "Sb": 24}, "structure": {"method": "A learned potential's quench, last relaxed in r²SCAN+rVV10 by our DFT code.", "cubic_cell_side_angstrom": 13.797, "positions_angstrom": {"Ge": [[2.08, 6.81, 3.3], [3.58, 3.36, 9.99], [11.76, 6.56, 2.4], [7.29, 6.12, 4.57], [2.56, 9.27, 3.03], [3.86, 9.07, 7.61], [11.43, 2.73, 5.76], [12.02, 1.83, 13.55], [9.59, 4.11, 6.81], [2.92, 10.53, 10.91], [2.06, 1.06, 12.99], [6.57, 2.37, 5.25], [8.88, 3.75, 13.2], [7.92, 12.78, 5.33], [5.53, 13.22, 8.74], [0.9, 13.75, 2.62], [4.91, 1.84, 8.57], [0.26, 3.43, 8.07], [1.69, 13.74, 8.33], [10.65, 11.65, 7.35], [5.09, 7.63, 10.52], [10.99, 1.7, 11.14], [6.58, 4.07, 0.24], [11.61, 11.62, 12.03], [12.34, 10.49, 8.76], [9.89, 6.65, 6.93], [8.77, 12.03, 9.69], [2.79, 11.7, 0.55], [1.8, 9.1, 9.01], [13.0, 5.89, 5.79], [3.14, 5.17, 8.39], [5.27, 7.98, 13.69], [6.01, 6.16, 1.34], [5.81, 9.98, 1.27], [4.2, 5.47, 2.91], [8.32, 2.99, 8.8], [11.26, 8.79, 0.4]], "S": [[8.76, 10.4, 7.99], [6.78, 7.85, 11.99], [4.92, 11.6, 13.67], [3.44, 12.77, 9.59], [0.35, 10.05, 7.55], [12.81, 4.08, 4.49], [7.8, 6.84, 2.55], [8.23, 1.05, 6.16], [3.16, 1.49, 7.13], [11.74, 8.94, 2.53], [13.47, 11.87, 2.5], [3.03, 13.02, 2.32], [11.54, 6.62, 0.0], [10.04, 13.45, 8.59], [9.49, 10.92, 11.43], [12.61, 1.79, 7.41], [6.86, 12.81, 10.51], [8.06, 7.63, 5.98], [8.82, 1.86, 12.0], [0.45, 6.21, 1.96], [11.06, 3.87, 10.21], [7.59, 4.96, 9.85], [1.42, 12.65, 12.88], [4.91, 9.79, 9.68], [3.64, 3.3, 2.66], [11.52, 7.54, 5.56], [12.8, 5.39, 7.91], [8.37, 4.13, 4.81], [12.65, 9.79, 12.78], [1.41, 6.56, 5.55], [5.13, 5.75, 4.97], [6.62, 12.88, 3.45], [9.09, 9.21, 0.13], [4.74, 9.8, 3.29], [6.2, 3.31, 7.44], [0.91, 0.56, 4.79], [11.79, 8.51, 9.64], [12.96, 12.04, 10.26], [1.97, 9.64, 0.9]], "Sb": [[8.5, 13.25, 0.42], [5.88, 11.61, 6.64], [9.43, 8.09, 9.27], [2.31, 5.34, 13.7], [10.4, 11.88, 4.67], [2.91, 7.7, 12.09], [10.58, 3.42, 1.39], [11.33, 13.1, 0.42], [11.35, 0.77, 3.85], [5.25, 6.71, 8.04], [8.85, 1.42, 2.56], [0.56, 2.16, 1.13], [0.1, 4.64, 11.87], [4.72, 13.64, 4.99], [2.2, 3.97, 6.18], [0.49, 10.49, 4.34], [8.35, 10.71, 1.97], [4.7, 1.12, 12.99], [1.39, 6.54, 9.91], [5.63, 2.07, 1.79], [2.08, 12.43, 5.76], [4.47, 3.88, 12.4], [1.21, 2.25, 10.63], [9.54, 5.49, 11.25]]}}, "density": {"method": "The volume that VASP's r²SCAN+rVV10 gave after the learned potential's quench.", "known_error": "It was about 4% under the measured density in 32 chalcogenide glasses and films.", "g_per_cm3": 4.34}, "thermal_conductivity": {"method": "Calculated by the harmonic theory of Allen and Feldman, in r²SCAN+rVV10 without spin, by our plane-wave PAW DFT code. That relaxed the cell's atoms again at its volume, to 0.003 eV/Å, and found its force constants by perturbation theory, at 300 eV and Γ. They were interpolated to 4×4×4 wavevectors, with the long-ranged forces of the Born charges. A mode's diffusivity sums its couplings to the others by the heat flux, and we gave that sum's delta function a Gaussian's standard deviation of 0.49 meV, which is four spacings of the lower half of the modes. The modes have Bose–Einstein statistics, and the structure is frozen at every temperature. Anharmonicity, the long free paths of sound waves, any electrons' heat and a film's interfaces are left out.", "known_error": "It usually reads low, and it failed its check on changes. For about 35 chalcogenide glasses and films at room temperature, it gave a median of about 0.75 of the measured value, and 0.6 to 1.15 for eight in ten. Most bulk selenides read about 0.7, as did Ge₂Sb₂Te₅, the best-measured film, while one laboratory's films and two Te-rich glasses mostly read high. It followed the changes among bulk Ge–Ga–Se glasses, but among like tellurides it did worse than assuming none. Other temperatures are unchecked, and many such glasses soften or crystallise below 600 K.", "at_300_k_w_per_m_k": 0.186, "along_x_y_and_z_at_300_k_w_per_m_k": [0.189, 0.175, 0.194], "by_temperature_w_per_m_k": {"100 K": 0.162, "150 K": 0.175, "200 K": 0.181, "250 K": 0.184, "300 K": 0.186, "400 K": 0.188, "500 K": 0.189, "600 K": 0.189}}, "dielectric_response": {"method": "Perturbation theory in r²SCAN+rVV10 by our DFT code, on one shifted k-point, with the ions' part from the harmonic modes at Γ. One soft mode can dominate that part in a cell.", "known_error": "These weren't checked against measurements, and defect levels in a quenched cell's gap can inflate them. In 99 chalcogenide cells the electronic constant was a median 6% above that of a method in VASP, and the static one 9%. In this cell, the program warned that the k-points may be too few for this response.", "electronic_dielectric_constant": 14.1, "static_dielectric_constant": 23.2, "mean_born_charges_e": {"Ge": 1.82, "S": -2.21, "Sb": 0.78}}, "run_times": ["r²SCAN+rVV10 relaxation, perturbation theory with a field and Allen–Feldman sums in our DFT code (100 atoms): 646 s on 16 vCPUs (AMD EPYC)."]}